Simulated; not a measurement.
{"subject": "Diffusion of Pd along the Σ3 (112)[1-10] symmetric tilt boundary of Mo (bcc)", "series": ["Solutes and the host's own atoms diffusing along the Σ3 (112)[1-10] symmetric tilt boundary of Mo (bcc), in which the moving element changes", "Diffusion of Pd along grain boundaries of Mo (bcc), in which the boundary changes", "Diffusion of Pd along the Σ3 (112)[1-10] symmetric tilt boundary of metals, in which the host changes"], "method": "Plane-wave PAW r²SCAN, at a cutoff of 450 eV, with no spin–orbit coupling, zero-point energy, tunnelling or entropy. The periodic cell has 120 sites and one defect, 8.9 Å from its images. Its size is fixed, as are the atoms at its second boundary, 12.9 Å away. The perfect crystal's cell has 128 sites, and meshes that are about as dense. A learned potential proposed the defect's forms and the hops between them, some of several atoms at once, within about 4.5 Å of the boundary. An optimiser of ours then relaxed on r²SCAN's forces the forms that might be lowest, and the forms and saddles of the lowest routes, aiming at 0.03 eV/Å, on 6 k-points and with a Gaussian smearing of 0.25 eV. Those runs had no spin. Hops in which atoms pass from site to site in a ring round the cell were left out. Each relaxed hop was traced from end to end, in steps that move no atom by more than about 1 Å, so a short one may have no points but its ends and its top. No frequencies were calculated. Each energy is a single point on 30 k-points, with a search for lower electronic states, extrapolated from a smearing of 0.15 eV. There the program solves a few k-points and interpolates to the rest, and the search's trials take a coarser mesh. The other methods are such single points on r²SCAN's deciding structures, on 30 k-points, scaled to their own volume of Mo: PBEsol (360 eV, lengths × 0.9932) and RPBE (360 eV, lengths × 1.008). Lengths, charges and moments are r²SCAN's. A route is a chain of hops that carries Pd on without end, at least partly along the named direction, and its migration barrier is its highest point over that defect's lowest form. A guest and its vacancy or extra atom travel together, within about half the cell's width, so routes on which they part are left out. Each activation energy counts from the lowest state in its own cell, so where the boundary binds the mover it can have a higher one than the crystal and still carry more. An activation energy adds the cost of forming that defect from the lowest state of Pd in the same cell, with the host's atoms taken from or given to the perfect crystal.", "known_errors": "In random cases without a gap, a second search, twice as hard and on another potential, changed the easiest direction's value by 0.03 eV on average (2% of the mean value), and by over 0.1 eV in 4 of 32, and the other direction's by 0.02 eV on average (1% of the mean value), and by over 0.1 eV in 3 of 32. In tests, mostly of metals' grain boundaries, a new search in a cell of about twice the area changed the easiest direction's value by 0.15 eV on average (8% of the mean value), and by over 0.1 eV in 7 of 12, and the other direction's by 0.13 eV on average (6% of the mean value), and by over 0.1 eV in 3 of 11. One ordered boundary or interface at 0 K isn't a real one, which is more disordered and has many routes.", "lab_check": "This sort missed its lab check, of activation energies in metals. Differences between guests in one metal were off by 0.41 eV, or 148% of their measured size. Differences between metals' self-diffusion were off by 0.50 eV, or 54% of their measured size. Most guests' measurements are of the triple product, which includes segregation, and were compared with the route's top over the guest in the perfect crystal. The median of three of our higher-energy boundaries stood for a polycrystal. Each was taken in its easiest direction, though a real polycrystal needs the harder ones too.", "clean_boundary": {"method": "r²SCAN", "crystal": "bcc", "sigma": 3, "disorientation_deg": 60.0, "energy_J_m2": 0.627, "excess_volume_A": 0.07, "work_of_separation_J_m2": 5.64, "roomiest_hole_radius_A": 1.95, "roomiest_hole_radius_in_the_bulk_A": 1.76, "repeat_in_coincidence_cells": 1, "found_by": "A search of 3,682 trials on interatomic potentials, ranked by the learned PET-MAD, varied the grains' slide, the boundary's number of atoms and its repeat, at the crystal's composition. r²SCAN relaxed the lowest candidates, and this is the lowest of those that ended soundly, or the simplest that ties with it."}, "in_the_perfect_crystal": [{"defect": "Pd on a site", "searched": {"PET-MAD": {"starts": 5, "forms": 1}, "r²SCAN": {"forms": 1}}, "forms": [{"form": "A", "Pd": {"neighbours_A": {"Mo": [2.77, 2.77, 2.78, 2.78, 2.78, 2.78, 2.78, 2.78, 3.1, 3.1, 3.1, 3.1, 3.1, 3.11]}, "next_atom_beyond_those_A": 4.45, "Voronoi_volume_A3": 16.1, "from_the_nearest_Mo_site_A": 0.0, "Bader_charge_e": -0.88}, "over_the_lowest_form_eV": {"r²SCAN": 0.0}}], "lowest_form_over_the_lowest_state_of_Pd_here_eV": {"r²SCAN": 0.0, "PBEsol": 0.0, "RPBE": 0.0}}, {"defect": "Pd in place of Mo, with one Mo vacancy", "searched": {"PET-MAD": {"starts": 25, "forms": 6, "paths": 13}, "r²SCAN": {"forms": 2, "paths": 2, "further_tops_looked_at": 1}}, "forms": [{"form": "A", "Pd": {"neighbours_A": {"Mo": [2.73, 2.73, 2.73, 2.81, 2.81, 2.81, 2.88, 3.0, 3.0, 3.0, 3.21, 3.21, 3.21]}, "next_atom_beyond_those_A": 4.31, "Voronoi_volume_A3": 17.6, "from_the_nearest_Mo_site_A": 0.16, "Bader_charge_e": -0.83}, "emptiest_Mo_site_before_it_was_emptied": {"neighbours_A": {"Mo": [2.73, 2.73, 2.73, 2.73, 2.73, 2.73, 2.73, 2.73, 3.15, 3.15, 3.15, 3.15, 3.15, 3.15]}, "next_atom_beyond_those_A": 4.46, "Voronoi_volume_A3": 15.6}, "nearest_atom_to_that_site_now_A": 2.57, "Pd_to_that_A": 2.57, "over_the_lowest_form_eV": {"r²SCAN": 0.0}}, {"form": "B", "Pd": {"neighbours_A": {"Mo": [2.78, 2.78, 2.78, 2.78, 2.78, 2.78, 2.79, 2.79, 3.09, 3.09, 3.09, 3.1, 3.12, 3.12]}, "next_atom_beyond_those_A": 4.44, "Voronoi_volume_A3": 16.1, "from_the_nearest_Mo_site_A": 0.02, "Bader_charge_e": -0.87}, "emptiest_Mo_site_before_it_was_emptied": {"neighbours_A": {"Mo": [2.73, 2.73, 2.73, 2.73, 2.73, 2.73, 2.73, 2.73, 3.15, 3.15, 3.15, 3.15, 3.15, 3.15]}, "next_atom_beyond_those_A": 4.46, "Voronoi_volume_A3": 15.6}, "nearest_atom_to_that_site_now_A": 2.69, "Pd_to_that_A": 4.44, "over_the_lowest_form_eV": {"r²SCAN": 0.53}}], "lowest_form_over_the_lowest_state_of_Pd_here_eV": {"r²SCAN": 2.55, "PBEsol": 2.49, "RPBE": 2.28}, "main_hops": [{"hop": 1, "between_forms": ["A", "A"], "atoms_that_move_A": [["Pd", 2.41]], "Pd_at_the_top": {"neighbours_A": {"Mo": [2.68, 2.68, 2.68, 2.68, 2.68, 2.68]}, "next_atom_beyond_those_A": 3.35, "Voronoi_volume_A3": 19.4, "Bader_charge_e": -0.68}, "top_over_its_two_ends_eV": {"r²SCAN": [0.77, 0.77]}, "top_over_the_lowest_form_eV": {"r²SCAN": 0.77}}, {"hop": 2, "between_forms": ["A", "B"], "atoms_that_move_A": [["Mo", 2.68]], "Mo_at_the_top": {"neighbours_A": {"Mo": [2.66, 2.66, 2.66, 2.68, 2.69, 2.74]}, "next_atom_beyond_those_A": 3.18, "Voronoi_volume_A3": 18.8, "Bader_charge_e": 0.15}, "top_over_its_two_ends_eV": {"r²SCAN": [1.39, 0.86]}, "top_over_the_lowest_form_eV": {"r²SCAN": 1.39}}], "lowest_route_in_any_direction": {"hops_in_a_repeat": 7, "repeat_A": 2.74, "highest_hop": 2, "migration_barrier_eV": {"r²SCAN": 1.39, "PBEsol": 1.25, "RPBE": 1.19}}}, {"defect": "Pd as an interstitial, or on a site beside an interstitial Mo atom", "not_calculated": "The learned potential put this defect's forms, and any routes that it found, over 1 eV above another's."}], "at_the_boundary": [{"defect": "Pd on a site", "searched": {"PET-MAD": {"starts": 20, "forms": 4}, "r²SCAN": {"forms": 3}}, "forms": [{"form": "A", "Pd": {"height_A": 1.36, "neighbours_A": {"Mo": [2.68, 2.73, 2.73, 2.75, 2.76, 2.81, 2.84, 2.84, 3.04, 3.08, 3.08, 3.11, 3.11]}, "next_atom_beyond_those_A": 3.79, "Voronoi_volume_A3": 16.1, "from_the_nearest_Mo_site_A": 0.08, "Bader_charge_e": -0.89}, "over_the_lowest_form_eV": {"r²SCAN": 0.0}}, {"form": "B", "Pd": {"height_A": 0.0, "neighbours_A": {"Mo": [2.75, 2.75, 2.76, 2.81, 2.81, 2.81, 2.81, 2.86, 3.08, 3.08, 3.08, 3.08, 3.22, 3.23]}, "next_atom_beyond_those_A": 4.38, "Voronoi_volume_A3": 16.4, "from_the_nearest_Mo_site_A": 0.11, "Bader_charge_e": -0.88}, "over_the_lowest_form_eV": {"r²SCAN": 0.09}}], "lowest_form_over_the_lowest_state_of_Pd_here_eV": {"r²SCAN": 0.0, "PBEsol": 0.0, "RPBE": 0.0}}, {"defect": "Pd in place of Mo, with one Mo vacancy", "searched": {"PET-MAD": {"starts": 111, "forms": 88, "paths": 233}, "r²SCAN": {"forms": 15, "paths": 11, "further_tops_looked_at": 3}}, "forms": [{"form": "A", "Pd": {"height_A": 1.31, "neighbours_A": {"Mo": [2.65, 2.68, 2.68, 2.83, 2.88, 2.88, 2.94, 2.95, 2.95, 2.99]}, "next_atom_beyond_those_A": 3.31, "Voronoi_volume_A3": 17.9, "from_the_nearest_Mo_site_A": 0.31, "Bader_charge_e": -0.82}, "emptiest_Mo_site_before_it_was_emptied": {"height_A": 1.36, "neighbours_A": {"Mo": [2.69, 2.71, 2.71, 2.72, 2.73, 2.73, 2.77, 2.77, 3.13, 3.14, 3.14, 3.17, 3.17]}, "next_atom_beyond_those_A": 3.85, "Voronoi_volume_A3": 15.9}, "nearest_atom_to_that_site_now_A": 2.42, "Pd_to_that_A": 2.42, "over_the_lowest_form_eV": {"r²SCAN": 0.0}}, {"form": "B", "Pd": {"height_A": 1.34, "neighbours_A": {"Mo": [2.66, 2.73, 2.74, 2.75, 2.79, 2.81, 2.81, 3.07, 3.07, 3.1, 3.13, 3.13]}, "next_atom_beyond_those_A": 3.77, "Voronoi_volume_A3": 17.7, "from_the_nearest_Mo_site_A": 0.02, "Bader_charge_e": -0.83}, "emptiest_Mo_site_before_it_was_emptied": {"height_A": 1.36, "neighbours_A": {"Mo": [2.69, 2.71, 2.71, 2.72, 2.73, 2.73, 2.77, 2.77, 3.13, 3.14, 3.14, 3.17, 3.17]}, "next_atom_beyond_those_A": 3.85, "Voronoi_volume_A3": 15.9}, "nearest_atom_to_that_site_now_A": 2.59, "Pd_to_that_A": 2.73, "over_the_lowest_form_eV": {"r²SCAN": 0.16}}, {"form": "C", "Pd": {"height_A": 1.43, "neighbours_A": {"Mo": [2.7, 2.73, 2.73, 2.77, 2.81, 2.81, 2.93, 2.96, 2.97, 3.01, 3.18, 3.22]}, "next_atom_beyond_those_A": 3.78, "Voronoi_volume_A3": 17.8, "from_the_nearest_Mo_site_A": 0.18, "Bader_charge_e": -0.84}, "emptiest_Mo_site_before_it_was_emptied": {"height_A": 2.61, "neighbours_A": {"Mo": [2.71, 2.71, 2.72, 2.73, 2.73, 2.73, 2.73, 2.76, 3.14, 3.14, 3.14, 3.14, 3.15, 3.19]}, "next_atom_beyond_those_A": 4.44, "Voronoi_volume_A3": 15.6}, "nearest_atom_to_that_site_now_A": 2.54, "Pd_to_that_A": 2.54, "over_the_lowest_form_eV": {"r²SCAN": 0.3}}, {"form": "D", "Pd": {"height_A": 2.51, "neighbours_A": {"Mo": [2.73, 2.73, 2.75, 2.78, 2.79, 2.81, 2.9, 2.96, 3.0, 3.03, 3.2, 3.21, 3.22]}, "next_atom_beyond_those_A": 4.26, "Voronoi_volume_A3": 17.6, "from_the_nearest_Mo_site_A": 0.18, "Bader_charge_e": -0.83}, "emptiest_Mo_site_before_it_was_emptied": {"height_A": 1.36, "neighbours_A": {"Mo": [2.69, 2.71, 2.71, 2.72, 2.73, 2.73, 2.77, 2.77, 3.13, 3.14, 3.14, 3.17, 3.17]}, "next_atom_beyond_those_A": 3.85, "Voronoi_volume_A3": 15.9}, "nearest_atom_to_that_site_now_A": 2.53, "Pd_to_that_A": 2.53, "over_the_lowest_form_eV": {"r²SCAN": 0.31}}, {"form": "E", "Pd": {"height_A": 2.63, "neighbours_A": {"Mo": [2.72, 2.72, 2.77, 2.77, 2.78, 2.78, 2.88, 2.98, 2.98, 3.0, 3.18, 3.18, 3.29]}, "next_atom_beyond_those_A": 4.32, "Voronoi_volume_A3": 17.4, "from_the_nearest_Mo_site_A": 0.17, "Bader_charge_e": -0.84}, "emptiest_Mo_site_before_it_was_emptied": {"height_A": 2.61, "neighbours_A": {"Mo": [2.71, 2.71, 2.72, 2.73, 2.73, 2.73, 2.73, 2.76, 3.14, 3.14, 3.14, 3.14, 3.15, 3.19]}, "next_atom_beyond_those_A": 4.44, "Voronoi_volume_A3": 15.6}, "nearest_atom_to_that_site_now_A": 2.56, "Pd_to_that_A": 2.56, "over_the_lowest_form_eV": {"r²SCAN": 0.61}}, {"form": "F", "Pd": {"height_A": 2.6, "neighbours_A": {"Mo": [2.73, 2.74, 2.77, 2.77, 2.78, 2.78, 2.78, 2.8, 3.06, 3.09, 3.1, 3.13, 3.16]}, "next_atom_beyond_those_A": 4.41, "Voronoi_volume_A3": 16.3, "from_the_nearest_Mo_site_A": 0.03, "Bader_charge_e": -0.95}, "emptiest_Mo_site_before_it_was_emptied": {"height_A": 1.36, "neighbours_A": {"Mo": [2.69, 2.71, 2.71, 2.72, 2.73, 2.73, 2.77, 2.77, 3.13, 3.14, 3.14, 3.17, 3.17]}, "next_atom_beyond_those_A": 3.85, "Voronoi_volume_A3": 15.9}, "nearest_atom_to_that_site_now_A": 2.56, "Pd_to_that_A": 3.12, "over_the_lowest_form_eV": {"r²SCAN": 0.76}}, {"form": "G", "Pd": {"height_A": 1.42, "neighbours_A": {"Mo": [2.76, 2.77, 2.79, 2.8, 2.81, 2.87, 2.91, 2.94, 2.94, 3.05, 3.06, 3.16, 3.42, 3.44]}, "next_atom_beyond_those_A": 4.19, "Voronoi_volume_A3": 17.2, "from_the_nearest_Mo_site_A": 0.48, "Bader_charge_e": -0.82}, "emptiest_Mo_site_before_it_was_emptied": {"height_A": 2.61, "neighbours_A": {"Mo": [2.71, 2.71, 2.72, 2.73, 2.73, 2.73, 2.73, 2.76, 3.14, 3.14, 3.14, 3.14, 3.15, 3.19]}, "next_atom_beyond_those_A": 4.44, "Voronoi_volume_A3": 15.6}, "nearest_atom_to_that_site_now_A": 1.43, "Pd_to_that_A": 2.39, "host_atoms_well_off_their_sites": 1, "over_the_lowest_form_eV": {"r²SCAN": 1.17}}], "lowest_form_over_the_lowest_state_of_Pd_here_eV": {"r²SCAN": 2.34, "PBEsol": 2.35, "RPBE": 2.12}, "main_hops": [{"hop": 1, "between_forms": ["A", "B"], "atoms_that_move_A": [["Pd", 2.42]], "Pd_at_the_top": {"height_A": 1.27, "neighbours_A": {"Mo": [2.65, 2.66, 2.66, 2.75, 2.75, 2.79, 2.95, 3.16, 3.16]}, "next_atom_beyond_those_A": 3.58, "Voronoi_volume_A3": 19.1, "Bader_charge_e": -0.73}, "top_over_its_two_ends_eV": {"r²SCAN": [0.53, 0.37]}, "top_over_the_lowest_form_eV": {"r²SCAN": 0.53}}, {"hop": 2, "between_forms": ["D", "C"], "atoms_that_move_A": [["Pd", 2.36]], "Pd_at_the_top": {"height_A": 1.91, "neighbours_A": {"Mo": [2.66, 2.68, 2.69, 2.7, 2.71, 2.71, 3.2, 3.3, 3.31, 3.38, 3.4, 3.42]}, "next_atom_beyond_those_A": 4.07, "Voronoi_volume_A3": 19.2, "Bader_charge_e": -0.72}, "top_over_its_two_ends_eV": {"r²SCAN": [0.7, 0.72]}, "top_over_the_lowest_form_eV": {"r²SCAN": 1.01}}, {"hop": 3, "between_forms": ["one that isn't listed", "B"], "atoms_that_move_A": [["Mo", 2.59]], "Mo_at_the_top": {"height_A": 2.0, "neighbours_A": {"Mo": [2.6, 2.67, 2.68, 2.69, 2.71], "Pd": [2.74]}, "next_atom_beyond_those_A": 3.22, "Voronoi_volume_A3": 19.2, "Bader_charge_e": 0.19}, "top_over_the_lowest_form_eV": {"r²SCAN": 1.49}}, {"hop": 4, "between_forms": ["one that isn't listed", "one that isn't listed"], "atoms_that_move_A": [["Mo", 2.64]], "Mo_at_the_top": {"height_A": 1.69, "neighbours_A": {"Mo": [2.59, 2.61, 2.7, 2.76, 2.78, 2.79, 3.08, 3.09, 3.21]}, "next_atom_beyond_those_A": 3.57, "Voronoi_volume_A3": 19.0, "Bader_charge_e": 0.09}, "top_over_the_lowest_form_eV": {"r²SCAN": 1.49}}, {"hop": 5, "between_forms": ["C", "G"], "atoms_that_move_A": [["Mo", 1.34]], "Mo_at_the_top": {"height_A": 2.51, "neighbours_A": {"Mo": [2.61, 2.64, 2.7, 2.8, 2.81, 2.83, 2.95, 3.12, 3.12]}, "next_atom_beyond_those_A": 3.41, "Voronoi_volume_A3": 18.7, "Bader_charge_e": 0.09}, "top_over_its_two_ends_eV": {"r²SCAN": [1.29, 0.42]}, "top_over_the_lowest_form_eV": {"r²SCAN": 1.59}}, {"hop": 6, "between_forms": ["F", "E"], "atoms_that_move_A": [["Mo", 2.6]], "Mo_at_the_top": {"height_A": 1.9, "neighbours_A": {"Mo": [2.62, 2.66, 2.68, 2.68, 2.71], "Pd": [2.66]}, "next_atom_beyond_those_A": 3.12, "Voronoi_volume_A3": 18.9, "Bader_charge_e": 0.18}, "top_over_its_two_ends_eV": {"r²SCAN": [0.86, 1.02]}, "top_over_the_lowest_form_eV": {"r²SCAN": 1.63}}], "lowest_route_along_[1-10]": {"hops_in_a_repeat": 12, "repeat_A": {"[1-10]": 4.46, "[11-1]": 0.0}, "highest_hop": 6, "migration_barrier_eV": {"r²SCAN": 1.63, "PBEsol": 1.5, "RPBE": 1.47}}, "lowest_route_along_[11-1]": {"hops_in_a_repeat": 8, "repeat_A": {"[1-10]": 0.0, "[11-1]": 2.73}, "highest_hop": 5, "migration_barrier_eV": {"r²SCAN": 1.59, "PBEsol": 1.45, "RPBE": 1.38}}}, {"defect": "Pd as an interstitial, or on a site beside an interstitial Mo atom", "not_calculated": "The learned potential put this defect's forms, and any routes that it found, over 1 eV above another's."}], "result": {"in the perfect crystal": {"carried_in_r²SCAN_by": "Pd in place of Mo, with one Mo vacancy", "activation_energy_eV": {"r²SCAN": 3.94, "PBEsol": 3.74, "RPBE": 3.47}}, "along [1-10]": {"carried_in_r²SCAN_by": "Pd in place of Mo, with one Mo vacancy", "activation_energy_eV": {"r²SCAN": 3.96, "PBEsol": 3.85, "RPBE": 3.59}}, "along [11-1]": {"carried_in_r²SCAN_by": "Pd in place of Mo, with one Mo vacancy", "activation_energy_eV": {"r²SCAN": 3.92, "PBEsol": 3.8, "RPBE": 3.5}}, "segregation_energy_eV_negative_if_bound": {"r²SCAN": -0.52, "PBEsol": -0.5, "RPBE": -0.48}, "easiest_top_over_the_lowest_state_in_the_perfect_crystal_eV": {"r²SCAN": 3.4, "PBEsol": 3.3, "RPBE": 3.02}, "easiest_direction_less_the_perfect_crystal_eV": {"r²SCAN": -0.01, "PBEsol": 0.06, "RPBE": 0.03}, "agreement": "In PBEsol the activation energy is higher along the boundary. In r²SCAN and RPBE the difference is within 0.05 eV of zero. They span 0.07 eV, or 117% of the largest.", "with_the_segregation_energy_counted": {"about": "That difference plus the segregation energy is the change in the activation energy of the flux of Pd, while it's dilute and in equilibrium with the perfect crystal. A strongly bound one soon fills its sites, and then gains less.", "easiest_direction_less_the_perfect_crystal_eV": {"r²SCAN": -0.53, "PBEsol": -0.44, "RPBE": -0.45}, "agreement": "The methods agree on the sign. In r²SCAN, PBEsol and RPBE that flux has a lower activation energy along the boundary. They span 0.09 eV, or 17% of the largest."}, "log10_rates": {"about": "The common logarithm of (kT/h) exp(−E/kT), per second, with that activation energy as E. The prefactor is assumed, and entropies and correlation are left out, so it may be off by a few powers of ten.", "at_100_C": {"easiest direction": {"r²SCAN": -40.1, "PBEsol": -38.4, "RPBE": -34.4, "spread": 5.7}, "perfect crystal": {"r²SCAN": -40.3, "PBEsol": -37.6, "RPBE": -34.0, "spread": 6.3}}, "at_400_C": {"easiest direction": {"r²SCAN": -16.2, "PBEsol": -15.3, "RPBE": -13.1, "spread": 3.1}, "perfect crystal": {"r²SCAN": -16.4, "PBEsol": -14.9, "RPBE": -12.8, "spread": 3.6}}}}, "structures": {"of": "Pd in place of Mo, with one Mo vacancy, at the boundary, relaxed in r²SCAN", "cell_A": [[8.9117, 0.0, 0.0], [4.4559, 8.186, 0.0], [0.0, 0.0, 25.8702]], "boundary_at_z_A": 12.94, "symbols": "Mo Mo Mo Mo Mo Mo Mo Mo Mo Mo Mo Mo Mo Mo Mo Mo Mo Mo Mo Mo Mo Mo Mo Mo Mo Mo Mo Mo Mo Mo Mo Mo Mo Mo Mo Mo Mo Mo Mo Mo Mo Mo Mo Mo Mo Mo Mo Mo Mo Mo Mo Mo Mo Mo Mo Mo Mo Mo Mo Mo Mo Mo Mo Mo Mo Mo Mo Mo Mo Mo Mo Mo Mo Mo Mo Mo Mo Mo Mo Mo Mo Mo Mo Mo Mo Mo Mo Mo Mo Mo Mo Mo Mo Mo Mo Mo Mo Mo Mo Mo Mo Mo Mo Mo Mo Mo Mo Mo Mo Mo Mo Mo Mo Mo Mo Mo Mo Mo Pd", "lowest_form_A": [[2.23, 0.47, 0.0], [0.0, 2.27, 1.36], [0.0, 2.27, 24.51], [6.68, 0.47, 0.0], [4.46, 2.27, 1.36], [4.46, 2.27, 24.51], [6.68, 3.2, 0.0], [4.46, 5.0, 1.36], [4.46, 5.0, 24.51], [6.68, 5.92, 0.0], [4.46, 7.73, 1.36], [4.46, 7.73, 24.51], [11.14, 3.2, 0.0], [8.91, 5.0, 1.36], [8.91, 5.0, 24.51], [11.14, 5.92, 0.0], [8.91, 7.73, 1.36], [8.91, 7.73, 24.51], [2.23, 1.38, 2.62], [-0.0, 0.45, 3.91], [2.22, 2.28, 5.2], [-0.0, 1.38, 6.5], [2.23, 0.48, 7.78], [-0.01, 2.3, 9.11], [2.25, 1.38, 10.32], [2.2, 2.25, 12.89], [-0.01, 0.44, 14.25], [2.2, 1.36, 15.51], [-0.0, 2.26, 16.77], [2.22, 0.45, 18.09], [-0.0, 1.36, 19.39], [2.22, 2.27, 20.68], [-0.0, 0.44, 21.96], [2.23, 1.37, 23.25], [6.68, 1.38, 2.62], [4.45, 0.45, 3.91], [6.68, 2.28, 5.2], [4.45, 1.37, 6.49], [6.68, 0.48, 7.78], [4.45, 2.3, 9.04], [6.65, 1.38, 10.32], [4.45, 0.43, 11.57], [6.69, 2.25, 12.89], [4.45, 0.47, 14.27], [6.69, 1.36, 15.51], [4.45, 2.27, 16.81], [6.68, 0.45, 18.09], [4.45, 1.36, 19.39], [6.68, 2.26, 20.68], [4.45, 0.44, 21.96], [6.68, 1.37, 23.25], [6.68, 4.1, 2.62], [4.45, 3.18, 3.91], [6.68, 5.01, 5.19], [4.45, 4.11, 6.49], [6.69, 3.21, 7.78], [4.45, 5.02, 9.07], [6.68, 4.09, 10.35], [4.45, 3.19, 11.59], [6.66, 4.98, 12.91], [4.45, 3.18, 14.28], [6.7, 4.07, 15.52], [4.45, 5.0, 16.81], [6.68, 3.18, 18.09], [4.45, 4.09, 19.39], [6.68, 5.0, 20.68], [4.45, 3.17, 21.96], [6.68, 4.1, 23.25], [6.68, 6.83, 2.62], [4.45, 5.91, 3.91], [6.68, 7.74, 5.2], [4.45, 6.83, 6.49], [6.69, 5.93, 7.78], [4.45, 7.77, 9.05], [6.65, 6.84, 10.35], [4.45, 5.96, 11.58], [6.67, 7.7, 12.95], [4.45, 5.89, 14.29], [6.68, 6.81, 15.52], [4.45, 7.72, 16.82], [6.68, 5.91, 18.09], [4.45, 6.82, 19.39], [6.68, 7.72, 20.68], [4.45, 5.9, 21.96], [6.68, 6.83, 23.25], [11.14, 4.1, 2.62], [8.91, 3.18, 3.92], [11.14, 5.01, 5.19], [8.91, 4.1, 6.49], [11.13, 3.21, 7.78], [8.91, 5.01, 9.1], [11.13, 4.08, 10.35], [11.14, 4.99, 12.91], [8.9, 3.2, 14.14], [11.12, 4.07, 15.52], [8.91, 5.0, 16.78], [11.14, 3.18, 18.09], [8.91, 4.08, 19.38], [11.14, 5.0, 20.68], [8.91, 3.18, 21.96], [11.14, 4.1, 23.25], [11.14, 6.83, 2.62], [8.91, 5.91, 3.91], [11.14, 7.74, 5.2], [8.91, 6.82, 6.49], [11.13, 5.94, 7.77], [8.91, 7.75, 9.06], [11.16, 6.83, 10.35], [8.9, 5.89, 11.58], [11.14, 7.7, 12.95], [8.9, 5.91, 14.26], [11.13, 6.81, 15.52], [8.91, 7.74, 16.81], [11.13, 5.91, 18.09], [8.91, 6.81, 19.38], [11.14, 7.72, 20.68], [8.91, 5.9, 21.96], [11.14, 6.83, 23.25], [-0.01, 0.77, 11.62]], "top_of_the_easiest_route_A": [[2.23, 0.47, 0.0], [0.0, 2.27, 1.36], [0.0, 2.27, 24.51], [6.68, 0.47, 0.0], [4.46, 2.27, 1.36], [4.46, 2.27, 24.51], [6.68, 3.2, 0.0], [4.46, 5.0, 1.36], [4.46, 5.0, 24.51], [6.68, 5.92, 0.0], [4.46, 7.73, 1.36], [4.46, 7.73, 24.51], [11.14, 3.2, 0.0], [8.91, 5.0, 1.36], [8.91, 5.0, 24.51], [11.14, 5.92, 0.0], [8.91, 7.73, 1.36], [8.91, 7.73, 24.51], [2.23, 1.39, 2.62], [-0.0, 0.49, 3.91], [2.22, 2.33, 5.2], [-0.02, 1.45, 6.49], [2.21, 0.56, 7.82], [-0.02, 2.39, 9.08], [2.21, 2.16, 12.94], [-0.01, 0.32, 14.23], [2.23, 1.25, 15.52], [0.01, 2.17, 16.81], [2.24, 0.37, 18.1], [0.0, 1.29, 19.39], [2.23, 2.22, 20.68], [0.0, 0.41, 21.97], [2.23, 1.35, 23.25], [6.68, 1.39, 2.63], [4.45, 0.49, 3.91], [6.68, 2.33, 5.2], [4.45, 1.45, 6.48], [6.68, 0.54, 7.79], [4.46, 2.41, 9.03], [6.68, 1.48, 10.37], [4.36, 0.8, 11.53], [6.71, 2.17, 12.93], [4.47, 0.3, 14.2], [6.7, 1.25, 15.54], [4.46, 2.16, 16.8], [6.69, 0.37, 18.1], [4.46, 1.29, 19.39], [6.69, 2.22, 20.68], [4.46, 0.41, 21.97], [6.69, 1.35, 23.26], [6.68, 4.12, 2.62], [4.45, 3.22, 3.91], [6.68, 5.06, 5.21], [4.45, 4.18, 6.48], [6.68, 3.27, 7.79], [4.44, 5.11, 9.06], [6.68, 4.27, 10.33], [4.52, 3.44, 11.64], [6.68, 4.9, 13.01], [4.45, 3.02, 14.27], [6.69, 3.97, 15.53], [4.46, 4.9, 16.81], [6.69, 3.1, 18.11], [4.46, 4.02, 19.39], [6.69, 4.95, 20.69], [4.46, 3.14, 21.97], [6.68, 4.08, 23.26], [6.68, 6.85, 2.62], [4.46, 5.95, 3.91], [6.68, 7.8, 5.22], [4.44, 6.9, 6.48], [6.68, 6.02, 7.78], [4.43, 7.83, 9.02], [6.63, 7.0, 10.35], [4.41, 6.1, 11.55], [6.67, 7.59, 13.01], [4.44, 5.76, 14.25], [6.69, 6.72, 15.53], [4.46, 7.62, 16.81], [6.69, 5.83, 18.11], [4.46, 6.75, 19.39], [6.69, 7.68, 20.69], [4.46, 5.87, 21.96], [6.69, 6.81, 23.26], [11.14, 4.12, 2.62], [8.91, 3.22, 3.91], [11.13, 5.06, 5.19], [8.9, 4.17, 6.5], [11.12, 3.25, 7.73], [8.89, 5.13, 9.08], [11.12, 3.41, 10.43], [8.82, 3.6, 11.7], [11.14, 4.92, 12.96], [8.94, 3.04, 14.3], [11.14, 3.97, 15.54], [8.92, 4.91, 16.81], [11.15, 3.1, 18.1], [8.92, 4.02, 19.39], [11.14, 4.95, 20.68], [8.91, 3.14, 21.97], [11.14, 4.08, 23.26], [11.14, 6.85, 2.62], [8.9, 5.95, 3.92], [11.13, 7.78, 5.21], [8.9, 6.9, 6.49], [11.12, 5.98, 7.82], [8.88, 7.87, 9.04], [11.12, 6.92, 10.33], [8.89, 6.26, 11.59], [11.17, 7.66, 12.92], [8.93, 5.76, 14.25], [11.15, 6.71, 15.51], [8.92, 7.63, 16.8], [11.15, 5.83, 18.1], [8.92, 6.76, 19.39], [11.14, 7.68, 20.69], [8.91, 5.87, 21.97], [11.14, 6.81, 23.25], [0.27, 0.81, 11.48]]}, "run_times": ["search for forms and paths on the learned potential PET-MAD, 15 runs (119 to 129 atoms): 2 to 2,339 s each on 8 vCPUs (AMD EPYC, Intel Xeon).", "search for forms and paths on the learned potential PET-MAD, 2 runs (119 to 121 atoms): 553 to 4,161 s each on 16 vCPUs (AMD EPYC).", "force constants on the learned potential PET-MAD, from which DFT's optimiser starts, 8 runs (119 to 120 atoms): 37 to 135 s each on 8 vCPUs (AMD EPYC, Intel Xeon).", "r²SCAN relaxations of forms, paths and saddles in the DFT code, 10 runs (119 to 120 atoms): 14 to 97 s each on one H100.", "r²SCAN single point, with a search for lower electronic states, in the DFT code, 20 runs (119 to 128 atoms): 35 to 51 s each on one H100.", "PBEsol stresses of the perfect crystal, for its lattice, in the DFT code (1 atoms): 5 s on 16 vCPUs (AMD EPYC).", "PBEsol single point, with a search for lower electronic states, in the DFT code, 8 runs (119 to 128 atoms): 23 to 27 s each on one H100.", "RPBE stresses of the perfect crystal, for its lattice, in the DFT code (1 atoms): 4 s on 16 vCPUs (AMD EPYC).", "RPBE single point, with a search for lower electronic states, in the DFT code, 8 runs (119 to 128 atoms): 17 to 25 s each on one H100.", "r²SCAN single point, with a search for lower electronic states, in the DFT code (120 atoms): 39 s on one H200.", "r²SCAN relaxations of forms, paths and saddles in the DFT code, 5 runs (127 to 128 atoms): 421 to 1,710 s each on 8 vCPUs (AMD EPYC 9755).", "r²SCAN single point, with a search for lower electronic states, in the DFT code (128 atoms): 265 s on 16 vCPUs (AMD EPYC).", "PBEsol single point, with a search for lower electronic states, in the DFT code (128 atoms): 26 s on one H200.", "RPBE single point, with a search for lower electronic states, in the DFT code (128 atoms): 15 s on one H200."]}